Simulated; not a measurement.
{"formula": "SrAuCd", "space_group": "Pnma", "property": "electric field gradients and quadrupole couplings", "method": {"name": "r²SCAN", "program": "dft", "known_error": "These runs use's own PAW data, which differ from the ground state's."}, "notes": ["The gradients are for atoms at rest. Vzz is the tensor's principal value of largest size. A coupling is the size of eQVzz/h, for the isotope's tabulated quadrupole moment Q (Stone, IAEA, INDC(NDS)-0833, 2021).", "Spin–orbit coupling is left out, which can move the gradients at and beside Au. In our tests it moved some heavy elements' by next to nothing, and Bi's in Bi₂Se₃ by over half."], "caution": "Some of these results are doubtful; see the notes after them.", "structure": {"cell": {"a": 7.711, "b": 4.547, "c": 8.925}, "sites": [["Sr", "4c", 0.0373, 0.25, 0.1843], ["Au", "4c", 0.2628, 0.25, 0.8774], ["Cd", "4c", 0.1438, 0.25, 0.5622]], "relaxed_in": "r²SCAN", "starting_structure": "a calculated one from the Materials Project"}, "values": {"sites": {"Sr": {"Vzz_1e21_V_per_m2": 2.96, "asymmetry": 0.31, "isotope": "87Sr", "quadrupole_coupling_size_MHz": 21.8, "highest_NQR_line_MHz": 3.6}, "Au": {"Vzz_1e21_V_per_m2": 20.5, "asymmetry": 0.79, "Vzz_axis": "at 84° to its shortest bond (to Cd)", "isotope": "197Au", "quadrupole_coupling_size_MHz": 271, "highest_NQR_line_MHz": 149}, "Cd": {"Vzz_1e21_V_per_m2": -4.51, "asymmetry": 0.02}}}, "ground_state": {"method": "r²SCAN", "program": "dft", "energy_above_hull_meV_per_atom": 0, "magnetic_order": "none"}, "notes_on_the_results": {"notes": ["By Löwdin's projections in the DFT code, Au's d orbitals hold 9.74 electrons, and dxy + dx²−y² − (dxz + dyz)/2 − dz² is +0.01, with z along the axis of Vzz. These counts move charge from anions to cations, so they compare only between sites with like neighbours, and to about 0.03 electron. A positive imbalance makes Vzz more positive, but uneven p orbitals, which aren't counted, often outweigh it.", "The gradient at Au is less sure than the known error says. Those of linear gold(I) were 11 to 38% too small, and those of square-planar gold(III) up to 1.9 mm/s off, most of all where the measured one is near zero.", "At Sr and Cd, a coarser mesh of k-points may change the gradient by up to a quarter, or by 0.04 × 10²¹ V/m² where it is small."]}, "run_times": {"this_property": ["r²SCAN single point with electric field gradients (12 atoms, 588 k-points): 34 s on 4 vCPUs (AMD EPYC).", "r²SCAN single point with electric field gradients on a coarser k-mesh as a check (12 atoms, 320 k-points): 78 s on 4 vCPUs (Intel Xeon).", "r²SCAN single point (12 atoms, 320 k-points): 19 s on 16 vCPUs (AMD EPYC).", "Together these used 13 vCPU-minutes."]}}